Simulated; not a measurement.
{"formula": "MgFe2O5", "space_group": "Cmcm", "property": "lattice thermal conductivity", "of": {"temperature_K": 600}, "method": {"name": "the phonons' Boltzmann equation with three-phonon, four-phonon and isotope scattering but none by spins, and wave-like tunnelling between branches, on forces from r²SCAN+U", "program": "The DFT code, phono3py 4.13 and FourPhonon 1.3, with our own scripts for the force constants", "known_error": "In our test of r²SCAN near 300 K on 7 crystals with such strongly damped phonons, it was typically a factor of 1.4 from the measured value, and mostly too low. None of those was a metal or a magnet, or held hydrogen."}, "notes": ["The crystal is taken as perfectly ordered, and any mixing of its elements on one kind of site, as in a solid solution, would usually lower the conductivity, and greatly if their masses differ widely.", "The conductivity is a mean over directions, for the perfect lattice as it is at 0 K, whether or not that survives to this temperature.", "The force constants were fitted to the forces in 46 randomly displaced supercells, without the long-range forces of Born charges, for which the crystal's gap in r²SCAN+U is too narrow.", "The strongest bonds set the cubic forces' share, which says little of a loosely held atom.", "The carriers' medians are weighted by the heat that each mode carries, and that of the free path needn't be the product of the other two. These medians follow whichever modes still carry the heat, so more scattering can raise them.", "Branches are counted from the lowest at each wavevector.", "The phonons' mesh has 450 wavevectors, and a listed mode's share of the heat is that of all its equivalent wavevectors together. The modes nearest Γ also stand for the longer waves that the mesh misses, so their shares, and those of the lowest frequencies, depend on the mesh.", "Tunnelling between branches is in the conductivity, and is left out of the shares of the heat and of the medians.", "An element's sites are numbered in the order in which the structure lists them.", "The heat capacity and the diffusivity too are the vibrations' alone.", "Wavevectors q are in the reciprocal axes of the conventional cell.", "The remaining notes are on the crystal's structure and ground state.", "In our tests on oxides, the gap in r²SCAN with a U missed measured ones by 0.5 eV on average, and was about as often too wide as too narrow.", "r²SCAN+U can choose the wrong magnetic order, or give one to a crystal that really has none."], "caution": "Some of these results are doubtful; see the notes after them.", "values": {"conductivity_W_per_m_K": 3.8, "conductivity_by_axis_W_per_m_K": {"a": 3.1, "b": 3.8, "c": 4.3}, "isotopically_pure_conductivity_W_per_m_K": 3.8, "conductivity_in_100_nm_grains_W_per_m_K": 3.1, "conductivity_by_axis_within_one_100_nm_grain_W_per_m_K": {"a": 2.7, "b": 3.0, "c": 3.5}, "frequency_below_which_heat_is_carried_in_100_nm_grains_cm-1": {"50%": 98, "90%": 324}, "percent_of_heat_by_the_lowest_three_branches_in_100_nm_grains": 63, "lattice_thermal_diffusivity_mm2_per_s": 1.1, "isochoric_heat_capacity_MJ_per_m3_K": 3.49, "heat_carriers": {"median_free_path_nm": 12, "median_speed_km_per_s": 3.6, "median_lifetime_ps": 2.7, "percent_of_heat_capacity_that_carries_half_the_heat": 0.61}, "frequency_below_which_heat_is_carried_cm-1": {"50%": 83, "90%": 276}, "percent_of_heat_by_frequency_cm-1": {"0 to 50": 25, "50 to 100": 35, "100 to 150": 17, "150 to 200": 6, "200 to 250": 5, "250 to 300": 3, "300 to 350": 2, "350 to 400": 2, "over 400": 4}, "percent_of_heat_by_branch": {"1": 32, "2": 17, "3": 22, "4": 5, "5": 3, "6": 1, "7 to 48": 21}, "modes_that_carry_the_most_heat": [{"branch": 3, "at": "q = (0, 1/5, 0)", "equivalent_wavevectors": 2, "frequency_cm-1": 52, "speed_km_per_s": 7.3, "lifetime_ps": 17, "percent_of_heat": 5.2}, {"branch": 1, "at": "q = (0, 0, 1/5)", "equivalent_wavevectors": 2, "frequency_cm-1": 30, "speed_km_per_s": 4.2, "lifetime_ps": 53, "percent_of_heat": 5.2}, {"branch": 1, "at": "q = (0, 1/5, 1/5)", "equivalent_wavevectors": 4, "frequency_cm-1": 37, "speed_km_per_s": 3.9, "lifetime_ps": 25, "percent_of_heat": 3.9}, {"branch": 1, "at": "q = (1/9, 0, 0)", "equivalent_wavevectors": 2, "frequency_cm-1": 32, "speed_km_per_s": 3.3, "lifetime_ps": 36, "percent_of_heat": 3.1}, {"branch": 1, "at": "q = (0, 1/5, 0)", "equivalent_wavevectors": 2, "frequency_cm-1": 21, "speed_km_per_s": 2.9, "lifetime_ps": 61, "percent_of_heat": 2.9}, {"branch": 3, "at": "q = (1/9, 1/5, 1/5)", "equivalent_wavevectors": 8, "frequency_cm-1": 97, "speed_km_per_s": 6.6, "lifetime_ps": 2.7, "percent_of_heat": 2.4}, {"branch": 3, "at": "q = (1/9, 1/5, 0)", "equivalent_wavevectors": 4, "frequency_cm-1": 80, "speed_km_per_s": 6.7, "lifetime_ps": 3.9, "percent_of_heat": 2.1}, {"branch": 3, "at": "q = (1/9, 0, 1/5)", "equivalent_wavevectors": 4, "frequency_cm-1": 85, "speed_km_per_s": 6.7, "lifetime_ps": 3.5, "percent_of_heat": 1.9}], "heat_capacity_weighted_anharmonic_linewidth_percent_of_frequency": 6.5, "cubic_forces_at_classical_thermal_displacements_percent_of_harmonic": 22, "four_phonon_percent_of_heat_carrying_phonons_scattering": 11, "tunnelling_percent_of_conductivity": 21}, "structure": {"cell": {"a": 3.943, "b": 9.425, "c": 9.483}, "sites": [["Mg", "4c", 0, 0.2088, 0.25], ["Fe", "8f", 0, 0.1389, 0.5582], ["O", "4c", 0, 0.7818, 0.25], ["O", "8f", 0, 0.0446, 0.1146], ["O", "8f", 0, 0.3095, 0.0537]], "relaxed_in": "r²SCAN+U (U = 2.5 eV on Fe)", "starting_structure": "a calculated one from the Alexandria database"}, "ground_state": {"method": "r²SCAN+U", "program": "dft", "energy_above_hull_meV_per_atom": 156, "magnetic_order": "antiferromagnetic"}, "notes_on_the_results": {"notes": ["The forces are those of the antiferromagnetic state that was calculated, at 0 K. Its spins or orbitals then have less symmetry than the crystal, so the fit averages the force constants over their domains, and misses the harmonic forces by 4.4%. Heat that the spins carry is left out, and so is their scattering of phonons. That scattering would lower the lattice's part, above all where the spins are disordered. In our test at 300 K, MnF₂, MnO and MnTe, and NiO and Fe₂O₃ with a U, came out at 0.7 to 1.4 times their measured conductivities, but Cr₂O₃ at 3.4 times.", "The conductivity would be 11% higher without four-phonon scattering, and unchanged in the relaxation-time approximation.", "Our own correction for the longest sound waves, which phono3py's mesh samples poorly, gives 12% of the conductivity.", "The grains' walls are taken to scatter every phonon. The conductivity in grains includes 0.78 W/(m K) of tunnelling, which was calculated again with the walls' scattering added to the modes' widths. The values by axis within one grain include tunnelling.", "Tunnelling isn't calculated again for the mean values without four-phonon scattering and with one isotope of each element, but is held at 0.78 W/(m K).", "By the fitted force constants, the lowest optical mode at Γ is 114 cm⁻¹, moving the atoms mostly along a, with 60% of its kinetic energy on Fe and 40% on O (29% on O2 and 10% on O3); and the lowest mode of the waves that double the cell, at q = (0, 0, 1/2), is 72 cm⁻¹, moving the atoms mostly along a, with 54% of its kinetic energy on Fe and 37% on O (19% on O2 and 13% on O3). A mode can be low because its atoms are heavy, so these shares needn't show which atom is held most loosely.", "At 600 K its phonons are strongly damped. Heat then also shifts their frequencies, which is left out, and can change the value by a third or more.", "A separate calculation of its harmonic spectrum, by frozen waves, found no imaginary mode at its own wavevectors.", "The remaining notes are on the crystal's structure and ground state.", "In its magnetic order, a distortion shifts atoms by up to 0.01 Å, which is averaged out in the structure that is given."]}, "run_times": {"this_property": ["Drawing of randomly displaced supercells: 4 s on 4 vCPUs (AMD EPYC).", "r²SCAN+U single point, 50 runs (spin-polarised): from 1.8 min (96 atoms, 20 k-points) to 10 min (160 atoms, 40 k-points) on 16 vCPUs (AMD EPYC), summing to 3.7 h.", "phono3py and FourPhonon, phonon Boltzmann transport with three-phonon scattering and randomly sampled four-phonon processes, after a fit of force constants to given forces (16 atoms, 450 three-phonon q-points): 3.2 min on 16 vCPUs (AMD EPYC).", "Together these used 60 vCPU-hours."]}}